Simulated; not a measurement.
{"formula": "Ca2AlTiSi2O9F", "space_group": "P1", "property": "electric field gradients and quadrupole couplings", "method": {"name": "r²SCAN", "program": "dft", "known_error": "In our tests on 74 crystals, 83 quadrupole couplings of various elements lay typically 10% from the measured ones, and within 25% four times in five, though small ones can be far off."}, "notes": ["The gradients are for atoms at rest. Vzz is the tensor's principal value of largest size. A coupling is the size of eQVzz/h, for the isotope's tabulated quadrupole moment Q (Stone, IAEA, INDC(NDS)-0833, 2021). A site's number counts its element's sites in the structure's order.", "The remaining notes are on the crystal's structure and ground state.", "In a wide-gap oxide of Ti, V, Nb, Ta, Mo or W, the gap in r²SCAN is typically 0 to 15% below the measured edge of absorption, by our tests."], "caution": "Some of these results are doubtful; see the notes after them.", "values": {"sites": {"Ca1": {"Vzz_1e21_V_per_m2": 5.91, "asymmetry": 0.4, "isotope": "43Ca", "quadrupole_coupling_size_MHz": 5.83, "highest_NQR_line_MHz": 1.23}, "Ca2": {"Vzz_1e21_V_per_m2": 5.23, "asymmetry": 0.08, "isotope": "43Ca", "quadrupole_coupling_size_MHz": 5.16, "highest_NQR_line_MHz": 1.11}, "Al": {"Vzz_1e21_V_per_m2": 0.64, "asymmetry": 0.54, "Vzz_axis": "at 86° to its shortest bond (to O)", "isotope": "27Al", "quadrupole_coupling_size_MHz": 2.28, "highest_NQR_line_MHz": 0.65}, "Ti": {"Vzz_1e21_V_per_m2": 2.53, "asymmetry": 0.64, "isotope": "49Ti", "quadrupole_coupling_size_MHz": 15.1, "highest_NQR_line_MHz": 3.1}, "Si1": {"Vzz_1e21_V_per_m2": 1.08, "asymmetry": 0.84}, "Si2": {"Vzz_1e21_V_per_m2": -1.12, "asymmetry": 0.75}, "O1": {"Vzz_1e21_V_per_m2": 6.0, "asymmetry": 0.3, "isotope": "17O", "quadrupole_coupling_size_MHz": 3.71, "highest_NQR_line_MHz": 1.09}, "O2": {"Vzz_1e21_V_per_m2": 5.84, "asymmetry": 0.25, "isotope": "17O", "quadrupole_coupling_size_MHz": 3.62, "highest_NQR_line_MHz": 1.07}, "O3": {"Vzz_1e21_V_per_m2": 5.25, "asymmetry": 0.07, "isotope": "17O", "quadrupole_coupling_size_MHz": 3.25, "highest_NQR_line_MHz": 0.973}, "O4": {"Vzz_1e21_V_per_m2": 5.22, "asymmetry": 0.19, "isotope": "17O", "quadrupole_coupling_size_MHz": 3.23, "highest_NQR_line_MHz": 0.962}, "O5": {"Vzz_1e21_V_per_m2": 5.63, "asymmetry": 0.24, "isotope": "17O", "quadrupole_coupling_size_MHz": 3.49, "highest_NQR_line_MHz": 1.03}, "O6": {"Vzz_1e21_V_per_m2": 1.8, "asymmetry": 0.47, "isotope": "17O", "quadrupole_coupling_size_MHz": 1.11, "highest_NQR_line_MHz": 0.321}, "O7": {"Vzz_1e21_V_per_m2": 5.36, "asymmetry": 0.23, "isotope": "17O", "quadrupole_coupling_size_MHz": 3.32, "highest_NQR_line_MHz": 0.985}, "O8": {"Vzz_1e21_V_per_m2": 5.31, "asymmetry": 0.19, "isotope": "17O", "quadrupole_coupling_size_MHz": 3.29, "highest_NQR_line_MHz": 0.98}, "O9": {"Vzz_1e21_V_per_m2": 4.96, "asymmetry": 0.04, "isotope": "17O", "quadrupole_coupling_size_MHz": 3.07, "highest_NQR_line_MHz": 0.921}, "F": {"Vzz_1e21_V_per_m2": 7.23, "asymmetry": 0.65}}}, "structure": {"cell": {"a": 5.358, "b": 5.423, "c": 7.043, "alpha": 104.78, "beta": 104.12, "gamma": 105.8}, "sites": [["Ca", "1a", 0, 0, 0], ["Ca", "1a", 0.3387, 0.6746, 0.5297], ["Al", "1a", 0.6697, 0.3357, 0.7703], ["Ti", "1a", 0.6754, 0.3291, 0.2452], ["Si", "1a", 0.3473, 0.6474, 0.0104], ["Si", "1a", 0.9886, 0.0255, 0.5226], ["O", "1a", 0.0405, 0.5762, 0.8498], ["O", "1a", 0.2966, 0.0979, 0.6802], ["O", "1a", 0.3574, 0.4466, 0.1506], ["O", "1a", 0.4187, 0.9559, 0.1724], ["O", "1a", 0.5619, 0.6423, 0.8804], ["O", "1a", 0.7423, 0.2687, 0.0132], ["O", "1a", 0.772, 0.0322, 0.6495], ["O", "1a", 0.9148, 0.7136, 0.3686], ["O", "1a", 0.983, 0.2259, 0.3832], ["F", "1a", 0.5948, 0.4032, 0.5255]], "relaxed_in": "r²SCAN", "starting_structure": "a calculated one from the Materials Project"}, "ground_state": {"method": "r²SCAN", "program": "dft", "energy_above_hull_meV_per_atom": 0, "magnetic_order": "none"}, "notes_on_the_results": {"notes": ["By Löwdin's projections, Al's p orbital along the axis of Vzz holds 0.43 electrons, and the two across it 0.42 each on average. These counts move charge from anions to cations, so they compare only between sites with like neighbours, and to about 0.03 electron. In our tests an imbalance of under 0.2 electron followed the gradient poorly.", "Where the asymmetry is near 1, Vzz's sign and axis say little.", "The remaining notes are on the crystal's structure and ground state.", "Learned potentials relaxed some other structures of this formula and put them higher, and DFT didn't calculate them, so one may still be lower."]}, "run_times": {"this_property": ["r²SCAN single point with electric field gradients (16 atoms, 245 k-points): 12 s on 16 vCPUs (AMD EPYC).", "r²SCAN single point (16 atoms, 245 k-points): 19 s on 16 vCPUs (AMD EPYC).", "Together these used 8.3 vCPU-minutes."]}}